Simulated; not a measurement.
{"formula": "NaH2PO4·2H2O", "space_group": "P2_12_12_1", "property": "large polarons", "method": {"name": "r²SCAN, by Fröhlich's model and Feynman's solution of it, from the band masses, the Born charges and the vibrations at Γ", "program": "dft", "known_error": "In our tests on six simple semiconductors and halides, the electrons' coupling lay within 20% of the value that follows from measurements in five (listed by Devreese, arXiv:cond-mat/0004497) and was half of it in CuCl (whose measured phonon we took from memory), and holes, edges of d or f bands and compounds of Pb, Bi or Po weren't tested."}, "notes": ["Masses are in electron masses, at the polar phonons' energy from each band edge, and α is the Fröhlich coupling. The model leaves out short-range forces, which can trap a carrier whatever its α.", "The remaining notes are on the crystal's structure and ground state.", "The gap in r²SCAN is typically 20 to 30% too narrow, by our tests."], "values": {"electron_frohlich_coupling": 2.92, "electron_polaron_binding_meV": 224, "electron_polaron_mass_m_e": 1.0, "hole_frohlich_coupling": 14.5, "hole_polaron_binding_meV": null, "hole_polaron_mass_m_e": null, "mean_longitudinal_polar_phonon_meV": 74}, "structure": {"cell": {"a": 6.548, "b": 7.183, "c": 11.259}, "sites": [["Na", "4a", 0.2175, 0.1091, 0.4216], ["H", "4a", 0.0143, 0.4347, 0.3766], ["H", "4a", 0.0159, 0.0959, 0.6518], ["H", "4a", 0.0936, 0.4713, 0.5039], ["H", "4a", 0.1244, 0.6495, 0.2556], ["H", "4a", 0.1427, 0.4709, 0.1802], ["H", "4a", 0.2252, 0.2654, 0.9669], ["P", "4a", 0.0419, 0.7839, 0.6517], ["O", "4a", 0.0236, 0.3785, 0.4554], ["O", "4a", 0.0452, 0.5453, 0.2264], ["O", "4a", 0.0528, 0.7741, 0.7847], ["O", "4a", 0.0687, 0.9872, 0.6022], ["O", "4a", 0.1823, 0.2204, 0.8846], ["O", "4a", 0.1977, 0.6653, 0.5861]], "relaxed_in": "r²SCAN", "starting_structure": "a measured one from the Crystallography Open Database"}, "ground_state": {"method": "r²SCAN", "program": "dft", "energy_above_hull_meV_per_atom": 0, "magnetic_order": "none"}, "notes_on_the_results": {"notes": ["ε∞ is 2.16 and ε₀ is 5.08, and 1/ε∞ − 1/ε₀, as a mean over directions, is 0.265. The longitudinal polar modes that screen most lie between 25 and 337 meV. One mean stands for them only roughly.", "Electrons, at Γ: the conductivity mass is 0.54, and α uses ⟨√m⟩² = 0.53. Summed over the polar modes, α is 2.92, and with a mean phonon of 74 meV the length √(ħ/2mω) is 9.9 Å. The polaron is bound by 224 meV, and its mass is 1.0.", "Holes, at Γ: the conductivity mass is 32, and α uses ⟨√m⟩² = 13. Summed over the polar modes, α is 14.51, and with a mean phonon of 73 meV the length √(ħ/2mω) is 2.0 Å. The polaron is bound by 1850 meV, and its mass is 22000. The polaron's binding and mass count as no value, since so strongly coupled a carrier may well trap itself and hop, which a large polaron's model doesn't describe. Many carriers would lie further from the edge than the band was followed, so the conductivity mass and the polaron's mass are rough.", "Each band within 0.12 eV of an edge is calculated out to 0.4 Å⁻¹ from it, and interpolated smoothly between the calculated directions. The conductivity mass is from the carriers' mean squared speed in those bands, by Boltzmann's weights. Their kT is set to two fifths of the phonons' energy, so that a parabolic band's current would be carried at that energy.", "For the coupling and the range of masses, a band is taken as a parabola in each direction, which understates α and the polaron's mass where it flattens further out. Where it doesn't reach the phonons' energy, the parabola is fitted where it comes nearest to that, and is rough. In the coupling, a split-off band counts by its Boltzmann factor at 300 K, or is left out if it's over 0.04 eV away and flat in some direction. A polaron's mass is the conductivity mass times the factor that Feynman's whole solution gives for the ellipsoid that best fits its band."]}, "run_times": {"this_property": ["r²SCAN DFPT Γ-point phonons, permittivity and Born charges with their ground state (56 atoms, 18 k-points, further k-points of its own for the field's response): 3.0 min on 16 vCPUs (Intel Xeon).", "r²SCAN single point with band energies (56 atoms, 18 k-points, bands at 56 k-points): 32 s on 16 vCPUs (Intel Xeon).", "Together these used 57 vCPU-minutes."]}}